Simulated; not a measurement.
{"formula": "RbRuF6", "space_group": "R-3m", "property": "lattice thermal conductivity", "of": {"temperature_K": 300}, "method": {"name": "harmonic phonons by finite displacements in r²SCAN", "program": "Our DFT code for the forces and phonopy 4.13 for the interpolation, with our own scripts for the force constants and sums", "known_error": "In our tests of r²SCAN, 11 of 136 crystals with a measured structure had an imaginary mode, and in 7 crystals whose lowest mode was at 20i to 73i cm⁻¹, VASP's lay within 9 cm⁻¹ of it."}, "notes": ["The remaining notes are on the crystal's structure and ground state.", "r²SCAN can choose the wrong magnetic order, or give one to a crystal that really has none."], "caution": "Some of these results are doubtful; see the notes after them.", "values": {"conductivity_W_per_m_K": null}, "structure": {"cell": {"a": 7.708, "c": 7.566}, "sites": [["Rb", "3a", 0, 0, 0], ["Ru", "3b", 0, 0, 0.5], ["F", "18h", 0.113, 0.887, 0.6456]], "relaxed_in": "r²SCAN", "starting_structure": "a calculated one from the Materials Project"}, "ground_state": {"method": "r²SCAN", "program": "our DFT code", "energy_above_hull_meV_per_atom": 0, "magnetic_order": "antiferromagnetic"}, "notes_on_the_results": {"notes": ["No conductivity was calculated, since the Boltzmann equation needs every phonon to be real.", "There are imaginary modes at 1 of the 4 wavevectors that were calculated. The lowest calculated mode is 40i cm⁻¹ at Γ. It has 100% of its kinetic energy on F, and moves the atoms mostly perpendicular to c. F moves furthest. So the crystal would distort at 0 K, unless zero-point motion prevents it. Heat can make such a structure stable, which harmonic phonons can't show.", "The remaining notes are on the crystal's structure and ground state.", "Without a U, the gap in r²SCAN of a compound with moments on an open d shell can be several times too narrow.", "The ground state leaves out spin–orbit coupling, which is strong on Ru, and can change or remove the moments, and with them the order and any gap."]}, "run_times": {"this_property": ["Our DFT code, r²SCAN single point (16 atoms, 80 k-points, spin-polarised): 24 s on 4 vCPUs (AMD EPYC).", "Our DFT code, r²SCAN single point, 27 runs (spin-polarised): from 9 s (16 atoms, 80 k-points) to 27 s (32 atoms, 40 k-points) on 16 vCPUs (AMD EPYC), summing to 8.4 min.", "Our DFT code, PBEsol+U single point, 2 runs (16 atoms, spin-polarised): 11 s (50 k-points) and 12 s (175 k-points) on 4 vCPUs (Intel Xeon).", "Our DFT code, PBEsol+U relaxation (16 atoms, 50 k-points, spin-polarised, 5 steps): 18 s on 4 vCPUs (Intel Xeon Platinum 8259CL).", "Our DFT code, PBEsol+U single point with band energies, 2 runs (16 atoms, 175 k-points, spin-polarised): 16 s (bands at 33 k-points) and 20 s (bands at 50 k-points) on 4 vCPUs (Intel Xeon 6975P-C).", "Our DFT code, PBEsol+U DFPT permittivity and Born charges with their ground state (16 atoms, 4×4×4 k-mesh, 4×4×4 k-mesh for the field's response in a reduced basis, spin-polarised): 3.1 min on 4 vCPUs (Intel Xeon 6975P-C).", "phonopy, phonon spectrum and thermal properties from given force constants (8 atoms): 2 s on 4 vCPUs (AMD EPYC).", "phonopy, phonon density of states from given force constants (8 atoms): 1 s on 4 vCPUs (AMD EPYC).", "Together these used 2.6 vCPU-hours."]}}